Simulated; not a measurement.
{"formula": "BaLaAlO4", "space_group": "P2_1/m", "property": "electric field gradients and quadrupole couplings", "method": {"name": "r²SCAN", "program": "dft", "known_error": "In our tests on 74 crystals, 83 quadrupole couplings of various elements lay typically 10% from the measured ones, and within 25% four times in five, though small ones can be far off."}, "notes": ["The gradients are for atoms at rest. Vzz is the tensor's principal value of largest size. A coupling is the size of eQVzz/h, for the isotope's tabulated quadrupole moment Q (Stone, IAEA, INDC(NDS)-0833, 2021). A site's number counts its element's sites in the structure's order.", "The remaining notes are on the crystal's structure and ground state.", "The gap in r²SCAN is typically 20 to 30% too narrow, by our tests."], "caution": "Some of these results are doubtful; see the notes after them.", "structure": {"cell": {"a": 5.806, "b": 5.826, "c": 7.247, "beta": 108.35}, "sites": [["Ba", "2e", 0.2023, 0.25, 0.4266], ["La", "2e", 0.291, 0.25, 0.9592], ["Al", "2e", 0.7421, 0.25, 0.8152], ["O", "2e", 0.9339, 0.25, 0.6695], ["O", "2e", 0.9304, 0.25, 0.0592], ["O", "4f", 0.4603, 0.5168, 0.2199]], "relaxed_in": "r²SCAN", "starting_structure": "a calculated one from the Alexandria database"}, "values": {"sites": {"Ba": {"Vzz_1e21_V_per_m2": -11.0, "asymmetry": 0.1, "isotope": "137Ba", "quadrupole_coupling_size_MHz": 62.8, "highest_NQR_line_MHz": 31.5}, "La": {"Vzz_1e21_V_per_m2": 12.4, "asymmetry": 0.85, "isotope": "139La", "quadrupole_coupling_size_MHz": 61.7, "highest_NQR_line_MHz": 12.2}, "Al": {"Vzz_1e21_V_per_m2": -1.1, "asymmetry": 0.46, "Vzz_axis": "along a", "isotope": "27Al", "quadrupole_coupling_size_MHz": 3.89, "highest_NQR_line_MHz": 1.13}, "O1": {"Vzz_1e21_V_per_m2": -1.42, "asymmetry": 0.23, "isotope": "17O", "quadrupole_coupling_size_MHz": 0.876, "highest_NQR_line_MHz": 0.26}, "O2": {"Vzz_1e21_V_per_m2": -0.74, "asymmetry": 0.03, "isotope": "17O", "quadrupole_coupling_size_MHz": 0.458, "highest_NQR_line_MHz": 0.138}, "O3": {"Vzz_1e21_V_per_m2": -1.4, "asymmetry": 0.96, "isotope": "17O", "quadrupole_coupling_size_MHz": 0.864, "highest_NQR_line_MHz": 0.23}}}, "ground_state": {"method": "r²SCAN", "program": "dft", "energy_above_hull_meV_per_atom": 96, "magnetic_order": "none"}, "notes_on_the_results": {"notes": ["By Löwdin's projections, Al's p orbital along the axis of Vzz holds 0.46 electrons, and the two across it 0.45 each on average. These counts move charge from anions to cations, so they compare only between sites with like neighbours, and to about 0.03 electron. In our tests an imbalance of under 0.2 electron followed the gradient poorly.", "Where the asymmetry is near 1, Vzz's sign and axis say little.", "The remaining notes are on the crystal's structure and ground state.", "The crystal lies 96 meV per atom above another structure of this formula, one from the Materials Project in space group P2_12_12_1."]}, "run_times": {"this_property": ["r²SCAN single point with electric field gradients (14 atoms, 160 k-points): 21 s on 4 vCPUs (AMD EPYC).", "r²SCAN single point (14 atoms, 160 k-points): 29 s on 4 vCPUs (AMD EPYC).", "Together these used 3.3 vCPU-minutes."]}}